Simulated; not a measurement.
{"formula": "C18H16N14O2Zn", "space_group": "P-1", "property": "electronic permittivity and Born charges", "method": {"name": "HSE06 perturbation theory, with the ions held, on the structure from r²SCAN+rVV10", "program": "dft", "known_error": "In our tests of HSE06 on 19 crystals without moments, the electronic permittivity was typically 2% from the measured one, and at worst 35% too low, but no tested crystal was molecular or hydrogen-bonded."}, "notes": ["The indices and the reflectance, at normal incidence, hold well below the gap and above the vibrations, and the polarisability is by Clausius and Mossotti's relation. A single permittivity is a mean over directions, and the single index and the reflectance follow from the mean electronic permittivity. The principal indices are listed lowest first, and the birefringence is their spread.", "Tensors have x along a and y in the plane of a and b, and a Born tensor is that of the atom at its site's listed position, with a row for each direction of the field. An element's sites are numbered in the structure's order.", "The structure's stability wasn't tested in HSE06.", "The remaining notes are on the crystal's structure and ground state.", "The gap in r²SCAN+rVV10 is typically 20 to 30% too narrow, by our tests."], "structure": {"cell": {"a": 7.271, "b": 7.581, "c": 9.31, "alpha": 99.72, "beta": 96.35, "gamma": 110.29}, "sites": [["Zn", "1a", 0, 0, 0], ["C", "2i", 0.0747, 0.0737, 0.3362], ["C", "2i", 0.1166, 0.3416, 0.2793], ["C", "2i", 0.2577, 0.7154, 0.5052], ["C", "2i", 0.2728, 0.5456, 0.5329], ["C", "2i", 0.3587, 0.8871, 0.6087], ["C", "2i", 0.3827, 0.5451, 0.6649], ["C", "2i", 0.4041, 0.9262, 0.158], ["C", "2i", 0.4768, 0.8906, 0.7395], ["C", "2i", 0.484, 0.7177, 0.767], ["O", "2i", 0.1919, 0.2392, 0.9229], ["N", "2i", 0.0501, 0.1545, 0.2196], ["N", "2i", 0.1529, 0.199, 0.4633], ["N", "2i", 0.1701, 0.7025, 0.9981], ["N", "2i", 0.1792, 0.3705, 0.4255], ["N", "2i", 0.2347, 0.8898, 0.0629], ["N", "2i", 0.294, 0.6295, 0.0501], ["N", "2i", 0.4437, 0.7656, 0.1512], ["H", "2i", 0.0289, 0.9203, 0.3255], ["H", "2i", 0.1234, 0.4528, 0.2194], ["H", "2i", 0.1677, 0.7136, 0.4037], ["H", "2i", 0.2249, 0.3763, 0.9699], ["H", "2i", 0.3115, 0.2332, 0.8857], ["H", "2i", 0.3486, 1.0198, 0.5872], ["H", "2i", 0.3917, 0.4118, 0.6857], ["H", "2i", 0.4284, 0.2814, 0.131]], "relaxed_in": "r²SCAN+rVV10", "starting_structure": "a measured one from the Crystallography Open Database"}, "values": {"electronic_permittivity": 3.06, "refractive_index": 1.75, "principal_refractive_indices": [1.501, 1.717, 1.995], "birefringence": 0.494, "reflectance_below_the_gap": 0.074, "electronic_polarisability_Å3_per_formula_unit": 45.3, "electronic_permittivity_tensor": [[2.51, -0.11, 0.35], [-0.11, 3.44, 0.62], [0.35, 0.62, 3.23]], "born_charges_e": [{"site": "Zn", "mean": 2.65, "tensor": [[2.66, -0.09, 0.24], [-0.1, 2.21, 0.44], [0.41, 0.1, 3.07]]}, {"site": "C1", "mean": 0.23, "tensor": [[0.12, -0.1, 0], [-0.06, 0.43, -0.46], [0.1, -0.33, 0.14]]}, {"site": "C2", "mean": 0.59, "tensor": [[0.23, 0.03, 0.11], [0.09, 0.52, 0.74], [0.15, 0.6, 1.02]]}, {"site": "C3", "mean": -0.17, "tensor": [[-0.11, -0.01, 0.09], [-0.02, -0.32, -0.07], [0.07, -0.1, -0.08]]}, {"site": "C4", "mean": 0.56, "tensor": [[0.14, -0.01, 0.11], [-0.04, 0.76, 0.7], [0.05, 0.6, 0.77]]}, {"site": "C5", "mean": -0.06, "tensor": [[-0.09, -0.06, 0.01], [-0.11, 0.01, -0.03], [0.01, -0.08, -0.11]]}, {"site": "C6", "mean": -0.18, "tensor": [[-0.15, -0.03, -0.03], [0, -0.04, -0.11], [-0.03, -0.03, -0.36]]}, {"site": "C7", "mean": 0.54, "tensor": [[0.37, 0.01, 0.23], [0.03, 0.63, 0.33], [0.13, 0.45, 0.61]]}, {"site": "C8", "mean": 0.05, "tensor": [[0.01, 0.06, 0.01], [0.07, 0.08, 0.08], [0.05, 0.12, 0.06]]}, {"site": "C9", "mean": -0.05, "tensor": [[-0.1, -0.01, 0.05], [-0.01, -0.11, -0.02], [0.02, -0.03, 0.06]]}, {"site": "O", "mean": -1.43, "tensor": [[-1.39, 0.07, 0.16], [0.18, -1.62, -0.28], [0.08, -0.17, -1.27]]}, {"site": "N1", "mean": -1.01, "tensor": [[-0.57, -0.03, -0.04], [0.12, -1.42, -0.24], [-0.06, -0.68, -1.05]]}, {"site": "N2", "mean": -0.39, "tensor": [[-0.37, 0.03, -0.05], [-0.16, -0.1, -0.1], [-0.22, 0.36, -0.7]]}, {"site": "N3", "mean": -0.31, "tensor": [[-0.27, -0.32, -0.23], [-0.09, -0.14, -0.09], [0.02, -0.27, -0.53]]}, {"site": "N4", "mean": -0.49, "tensor": [[-0.1, 0.03, -0.12], [0.02, -0.52, -0.61], [-0.02, -0.48, -0.86]]}, {"site": "N5", "mean": -0.64, "tensor": [[-0.78, 0.36, -0.11], [0.18, -0.67, -0.18], [-0.27, 0.08, -0.46]]}, {"site": "N6", "mean": -0.48, "tensor": [[-0.11, 0.26, 0.27], [-0.18, -0.98, -0.28], [0.08, -0.26, -0.34]]}, {"site": "N7", "mean": -0.64, "tensor": [[-0.89, -0.02, -0.21], [0.33, -0.41, 0.14], [0.02, -0.04, -0.61]]}, {"site": "H1", "mean": 0.2, "tensor": [[0.22, 0.05, -0.01], [0.05, 0.16, -0.04], [0.02, 0.01, 0.21]]}, {"site": "H2", "mean": 0.28, "tensor": [[0.23, 0.03, 0.04], [0.1, 0.27, -0.1], [0.05, -0.1, 0.33]]}, {"site": "H3", "mean": 0.1, "tensor": [[0.13, 0.02, -0.13], [0.04, 0.17, -0.03], [-0.12, 0, 0]]}, {"site": "H4", "mean": 0.82, "tensor": [[0.37, -0.26, -0.08], [-0.25, 1.46, 0.52], [-0.07, 0.43, 0.62]]}, {"site": "H5", "mean": 0.66, "tensor": [[1.18, -0.08, -0.2], [-0.21, 0.32, 0], [-0.26, -0.02, 0.5]]}, {"site": "H6", "mean": 0.15, "tensor": [[0.19, 0, 0], [0.01, 0.11, -0.07], [-0.02, -0.03, 0.15]]}, {"site": "H7", "mean": 0.19, "tensor": [[0.2, -0.01, 0.01], [0, 0.17, -0.05], [0.02, -0.05, 0.2]]}, {"site": "H8", "mean": 0.16, "tensor": [[0.2, 0.01, -0.01], [-0.04, 0.11, 0], [-0.03, -0.01, 0.19]]}]}, "ground_state": {"method": "r²SCAN+rVV10", "program": "dft", "energy_above_hull_meV_per_atom": 235, "magnetic_order": "none"}, "run_times": {"this_property": ["HSE06 single point (51 atoms, 8 k-points): 29 s on 16 vCPUs (Intel Xeon).", "HSE06 DFPT permittivity and Born charges with their ground state (51 atoms, 8 k-points, further k-points of its own for the field's response): 4.2 min on 16 vCPUs (Intel Xeon).", "Together these used 75 vCPU-minutes."]}}